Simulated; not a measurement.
{"title": "Selective deposition: H₂ [hydrogen] on what MoOF₄ [tetrafluorooxomolybdenum] leaves on β-Si₃N₄(0001) with 6.0 OH and 6.0 NH per nm²", "notation": "A star marks what is bound to the surface. Where an atom is called the face's, it may be the fragment's.", "series": [{"series": "Selective deposition: H₂ [hydrogen] on what MoOF₄ [tetrafluorooxomolybdenum] leaves on each surface", "what_changes": "the surface"}, {"series": "Selective deposition: H₂ [hydrogen] on what each precursor leaves on β-Si₃N₄(0001) with 6.0 OH and 6.0 NH per nm²", "what_changes": "the precursor"}, {"series": "Selective deposition: each co-reactant on what MoOF₄ [tetrafluorooxomolybdenum] leaves on β-Si₃N₄(0001) with 6.0 OH and 6.0 NH per nm²", "what_changes": "the co-reactant"}], "method": {"slab": "The slab was cut from the bulk crystal, with five atomic planes. Its lowest layers are held at the bulk's places, and their cut bonds are capped with H. Its top was annealed with the learned potential PET-MAD-S 1.6, and r²SCAN+rVV10 then chose among several forms. It carries the product of the fastest first reaction that was found, O–H* + MoOF₄ → O–MoOF₃* + HF. For this record DFT relaxed all but the 60 held atoms of the slab's 154 (MoSi₄₅N₆₀H₃₅O₁₀F₃), in a periodic cell of 13.16 by 13.16 Å at 120° (1.50 nm²) that is 27.5 Å high.", "dft": "Plane-wave PAW DFT, with a cutoff of 570 eV (around which the plane waves fade out), the Γ point alone, Gaussian smearing of 0.01 eV and a dipole correction. Each gas is one molecule in a box, at the same cutoff. Structures were converged on r²SCAN+rVV10's own forces, to 0.03 eV/Å unless a doubt says otherwise, by our optimiser, in which a learned potential only chooses the next point. Each energy is then a single point with a search for lower electronic states, magnetic ones included. The values in HSE06-D3(BJ), optB88-vdW and rev-vdW-DF2 are such single points on r²SCAN+rVV10's structures, and not those methods' own minima or saddles. ωB97M-V was run only where r²SCAN+rVV10 gives the slab a gap of over 1.2 eV in all the states concerned.", "search_for_poses": "The bound state is the lowest unreacted one that the searches for reactions met, so only places near the reacting sites were tried.", "search_for_reactions": "The sorts of reaction were chosen by rule, from the molecule's groups and the face's sites. Each was searched with the potential PET-MAD (PET-MAD-S 1.6, learned from r²SCAN without spin), with D3(BJ) added, from many docked starts at a few sites of each kind, by climbing from half-made bonds and by driving them. A second search with a learned potential proposed further paths. DFT followed the likeliest paths of the likeliest sorts, going by their tops and by how firmly their products are held. A product is its own path's, and a lower one may lie at another site. A saddle has a negative curvature in DFT, and was followed down on both sides. No barrier was searched for between the gas, the bound state and a path's own start. A lower path, or another reaction altogether, may exist.", "warnings": "The optimiser's points go through the program's interface for dynamics, which can warn of a trajectory's energy whenever the search jumps to an unrelated structure. A real change of electronic state at a given structure shows against its single point, and is then listed as a doubt.", "states": "All of these are r²SCAN+rVV10's, unless a key names another method. An atom's number is its place in the cell, and a bonded neighbour is any atom within about 1.3 times the sum of the covalent radii, which at a saddle can be a mere contact. Energies count from the surface before the step, with any arriving gas far away. An imaginary wavenumber is from DFT's curvature along a direction that the optimiser's model gave, so its size is a lower limit. A slab's gap and edges are those of the whole thin slab at its k-points, surface states and underside included, so they aren't the material's own. Where a molecule has no bound empty level, its LUMO is a state of its box. The dipole is the whole cell's, and is positive where its positive end is on top. Lists of vibrations hold the other atoms still, and so can give a smaller imaginary one. Positions are those of the molecule and the atoms that hold it, with the vacuum along +z."}, "known_errors": ["This method's transition states missed our check against measurements: r²SCAN+rVV10 put 18 of 19, mostly of small molecules on silicon and metals, lower against the gas than experiments do, and was off by 0.38 eV on average (76% of their mean size, or 3.7 decades in a rate at 250 °C), and rev-vdW-DF2 by 0.30 eV (59%). A second check judged r²SCAN+rVV10's mean errors by pass marks that we fixed beforehand. Its measurements are mostly of small molecules, and its desorptions mostly of weakly bound ones, near 200 K. The 55 free-energy barriers to desorption from metals were 22% off, mostly too high, which passes, but is no better than guessing one value for all (rev-vdW-DF2 was 30% off, mostly too low, and misses). Without Au and Ag r²SCAN+rVV10's error is 32%, which would miss. The 31 on bare oxides and graphite were 18% off, which passes (rev-vdW-DF2 was 29% off, and misses). The 20 prefactors of desorption were 1.5 decades off, mostly too high, which only just passes, but is no better than guessing one value for all. The 16 free-energy barriers to a first reaction on metals were 26% off, mostly too low, which misses (rev-vdW-DF2 was 26% off, mostly too low, and misses). The 14 free-energy barriers to a layer's decomposition on metals were 51% off, mostly too high, which misses, and is no better than guessing one value for all (rev-vdW-DF2 was 50% off, and misses). The worst was four times too high, in a perfect layer that left its fragments no free site, and 3 more layers gave no value. The 10 chances that a precursor reacts at a collision were 4.2 decades off, too high in 8, which misses, and is no better than guessing one value for all (rev-vdW-DF2 was 4.0 decades off, too high in 8, and misses). About half of those references are our estimates from the dose that saturates a face, whereas the calculation is for its best site. The 12 chances that H₂ or CH₄ reacts at a collision with a metal were 1.6 decades off, too high in 12, which passes (rev-vdW-DF2 was 1.0 decades off, too high in 10, and passes). The 43 full layers' densities were 27% off, which misses. On metals the outcome was right for 42 of 43 molecules that react on heating, and 18 of 27 that leave whole, which misses. Another 5 of its slowest cases hadn't ended. No rate was checked for a precursor of Mo, Ru or Hf, on a native oxide, or for any precursor on a layer.", "In r²SCAN+rVV10, 39 bound states moved by 0.02 eV on average (1% of the binding), and by 0.2 eV at most. The tops of 34 fastest reactions moved by 0.11 eV (11% of the barrier): four were lower by 0.1 to 0.5 eV, and three were higher, the worst by 0.8 and 1.2 eV. Once a slower reaction's top fell by 0.5 eV, which made it the fastest. Both searches share their potentials and their rules for sites, so they can miss the same path.", "Outside the rates, energies are electronic ones, extrapolated to no smearing, with no zero-point, thermal or entropy terms and no spin–orbit coupling. They hold for this slab and coverage, and the slab's size wasn't varied for this case.", "The face is one ideal slab, without steps, defects or impurities other than any that its description names, and it carries one such molecule in each cell.", "These are calculated steps on ideal slabs, and no forecast of whether or where a film grows, even where the methods agree. A rule that we built on such steps called 22 of 50 published cases of selective deposition rightly (44%), where always saying “no selectivity” gets 25.", "The hydroxylated Si₃N₄ slab isn't in its lowest form. The values here count from the slab as it was prepared, unless they say otherwise."], "binding": {"value": {"quantity": "adsorption energy, which is negative where it binds. With its sign turned it's the barrier to desorption, if none lies in the way of adsorption", "eV": {"r²SCAN+rVV10": -0.1, "HSE06-D3(BJ)": -0.12, "optB88-vdW": -0.12, "rev-vdW-DF2": -0.1}, "agreement": "The slab's 4 methods with dispersion agree on the sign, and span 0.02 eV, or 20% of r²SCAN+rVV10's value."}, "held_by": "no bond or hydrogen bond, going by distances", "shortest_distances_Å": {"its H to the face's H": 2.08}, "states": {"the surface alone": {"bonded_neighbours_Å": {"H136": "O133 0.96"}, "bader_charges_e": {"H136": 0.61}, "gap_eV": {"r²SCAN+rVV10": 0.94, "HSE06-D3(BJ)": 1.85}, "band_edges_from_the_vacuum_eV": {"r²SCAN+rVV10": {"highest_filled": -6.27, "lowest_empty": -5.33}, "HSE06-D3(BJ)": {"highest_filled": -6.88, "lowest_empty": -5.03}}, "dipole_e_Å": -0.93}, "the free molecule": {"bonded_neighbours_Å": {"H155": "H156 0.74", "H156": "H155 0.74"}, "bader_charges_e": {"H155": 0.0, "H156": 0.0}, "homo_lumo_gap_eV": {"r²SCAN+rVV10": 10.91, "HSE06-D3(BJ)": 11.49}}, "the bound molecule": {"bonded_neighbours_Å": {"H136": "O133 0.96", "H155": "H156 0.75", "H156": "H155 0.75"}, "bader_charges_e": {"H136": 0.61, "H155": -0.01, "H156": 0.02, "sum over the atoms from the gas": 0.01}, "gap_eV": {"r²SCAN+rVV10": 0.92, "HSE06-D3(BJ)": 1.82}, "dipole_e_Å": -0.92}}, "vibrations": {"method": "r²SCAN+rVV10, harmonic, with imaginary wavenumbers written as negative", "moving_atoms": "H2", "zero_point_energy_less_the_reactants_eV": 0.07, "wavenumbers_per_cm": [4355, 478, 291, 210, 165, 107]}, "positions_Å": "O133 -4.61 12.72 14.34; H136 -4.01 13.14 14.96; H155 -2.46 13.49 16.30; H156 -2.55 14.21 16.11"}, "notes_on_the_binding": ["CCSD(T) on a cluster gave no energy for the surface alone. Its T₁ diagnostic of 0.025 is too large for one reference to be trusted."], "reactions": [{"sort": "transfer of its hydrogen to the fragment's F", "equation": "MoOF₃* + H₂ → MoHOF₂* + HF", "reacting_bonds": {"where_the_path's_search_began": "at the grafted Mo, with the molecule's hydrogen going straight to the F", "bonds_to_form": ["H156–F154", "Mo150–H155"], "bonds_to_break": ["H155–H156"], "bonds_free_to_break_or_stay": ["Mo150–F154"]}, "outcome": "One saddle was found on the path. The product has a lower form, which a learned potential found and DFT relaxed, and the way to it wasn't calculated.", "clusters": "A value “on a cluster” is the slab's in HSE06-D3(BJ), plus the named method's less HSE06-D3(BJ)'s on H3F3MoO2, which is cut from each structure around the reacting atoms, with H on its 1 cut bonds. A gas is its own cluster. Those runs are the DFT code's, all-electron and scalar-relativistic, with the functionals in x2c-TZVPPall with added diffuse functions, and with no counterpoise correction. CCSD(T) is on restricted Hartree–Fock orbitals, with a frozen core and frozen natural orbitals, in x2c-TZVPPall, and MP2 adds the step to x2c-QZVPPall with diffuse functions, without extrapolating. Whatever the cluster leaves out, such as most of a molecule's binding by dispersion, stays the hybrid's. As a test of the cut, the change from r²SCAN+rVV10 to HSE06-D3(BJ) in the barrier differs by 0.02 eV between cluster and slab, or 1% of that value.", "values": [{"quantity": "barrier, from the bound molecule to the highest saddle", "eV": {"r²SCAN+rVV10": 1.64, "HSE06-D3(BJ)": 1.61, "optB88-vdW": 1.61, "rev-vdW-DF2": 1.53}, "agreement": "The slab's 4 methods with dispersion span 0.11 eV, or 7% of r²SCAN+rVV10's value."}, {"quantity": "energy of the highest saddle, from the reactants apart", "eV": {"r²SCAN+rVV10": 1.54, "HSE06-D3(BJ)": 1.49, "optB88-vdW": 1.49, "rev-vdW-DF2": 1.44, "ωB97M-V on a cluster": 1.59}, "agreement": "The slab's 4 methods with dispersion agree on the sign, and span 0.10 eV, or 6% of r²SCAN+rVV10's value."}, {"quantity": "reaction energy with all the products on the surface, from the reactants apart", "eV": {"r²SCAN+rVV10": 0.87, "HSE06-D3(BJ)": 0.63, "optB88-vdW": 0.86, "rev-vdW-DF2": 0.81, "ωB97M-V on a cluster": 0.56}, "agreement": "The slab's 4 methods with dispersion agree on the sign, and span 0.24 eV, or 28% of r²SCAN+rVV10's value."}, {"quantity": "reaction energy with the by-product in the gas, from the reactants apart", "eV": {"r²SCAN+rVV10": 1.6, "HSE06-D3(BJ)": 1.2, "optB88-vdW": 1.51, "rev-vdW-DF2": 1.41, "ωB97M-V on a cluster": 1.22}, "agreement": "The slab's 4 methods with dispersion agree on the sign, and span 0.40 eV, or 25% of r²SCAN+rVV10's value."}, {"quantity": "the same, with the product in its settled form", "eV": {"r²SCAN+rVV10": 1.47, "HSE06-D3(BJ)": 1.14, "optB88-vdW": 1.45, "rev-vdW-DF2": 1.37}, "agreement": "The slab's 4 methods with dispersion agree on the sign, and span 0.33 eV, or 22% of r²SCAN+rVV10's value."}, {"quantity": "desorption energy of the by-product, which includes the surface's relaxation afterwards, with no barrier searched for", "eV": {"r²SCAN+rVV10": 0.74, "HSE06-D3(BJ)": 0.57, "optB88-vdW": 0.65, "rev-vdW-DF2": 0.6, "ωB97M-V on a cluster": 0.66}, "agreement": "The slab's 4 methods with dispersion agree on the sign, and span 0.17 eV, or 23% of r²SCAN+rVV10's value."}], "notes": ["CCSD(T) on a cluster gave no energy for the surface before the step and the surface after the step. Its T₁ diagnostic of 0.025 is too large for one reference to be trusted.", "HSE06-D3(BJ)'s values, and those on a cluster that build on them, are less sure, since the program warned of the saddle (dispersion reference change)."], "states": [{"state": "the path's start", "is": "a minimum", "energy_eV": -0.03, "lengths_Å": {"H156–F154": 2.71, "Mo150–H155": 3.93, "H155–H156": 0.74, "Mo150–F154": 1.89}}, {"state": "the saddle", "is": "a saddle", "energy_eV": 1.54, "lengths_Å": {"H156–F154": 1.19, "Mo150–H155": 1.91, "H155–H156": 0.99, "Mo150–F154": 2.36}, "angles_deg": {"H155–H156–F154": 156, "Mo150–F154–H156": 61, "H156–H155–Mo150": 84, "F154–Mo150–H155": 59}, "imaginary_wavenumber_per_cm": 684, "bonded_neighbours_Å": {"Mo150": "O151 1.66, O141 1.80, F152 1.85, F153 1.87, F154 2.36, H155 1.91, H156 2.06", "F154": "H156 1.19, Mo150 2.36", "H155": "H156 0.99, Mo150 1.91", "H156": "H155 0.99, F154 1.19, Mo150 2.06"}, "bader_charges_e": {"Mo150": 2.82, "F154": -0.73, "H155": -0.34, "H156": 0.47}, "gap_eV": {"r²SCAN+rVV10": 0.66, "HSE06-D3(BJ)": 1.55}, "dipole_e_Å": -0.57}, {"state": "the path's end", "is": "a minimum", "energy_eV": 0.87, "lengths_Å": {"H156–F154": 1.0, "Mo150–H155": 1.71, "H155–H156": 2.98, "Mo150–F154": 2.43}, "bonded_neighbours_Å": {"Mo150": "O151 1.66, O141 1.87, H155 1.71, F152 1.84, F153 1.91, F154 2.43", "F154": "H156 1.00, Mo150 2.43", "H155": "Mo150 1.71", "H156": "F154 1.00"}, "bader_charges_e": {"Mo150": 2.74, "F154": -0.78, "H155": -0.28, "H156": 0.73}, "gap_eV": {"r²SCAN+rVV10": 1.37, "HSE06-D3(BJ)": 2.37}, "dipole_e_Å": -1.06}, {"state": "the surface after the step", "is": "a minimum", "lengths_Å": {"Mo150–H155": 1.7}, "bonded_neighbours_Å": {"Mo150": "O151 1.67, O141 1.85, H155 1.70, F152 1.84, F153 1.89", "H155": "Mo150 1.70"}, "bader_charges_e": {"Mo150": 2.68, "H155": -0.26}, "gap_eV": {"r²SCAN+rVV10": 1.09, "HSE06-D3(BJ)": 2.1}, "band_edges_from_the_vacuum_eV": {"r²SCAN+rVV10": {"highest_filled": -6.19, "lowest_empty": -5.1}, "HSE06-D3(BJ)": {"highest_filled": -6.78, "lowest_empty": -4.68}}, "dipole_e_Å": -0.86}, {"state": "the leaving gas", "is": "a molecule of HF", "lengths_Å": {"H156–F154": 0.92}, "bonded_neighbours_Å": {"F154": "H156 0.92", "H156": "F154 0.92"}, "bader_charges_e": {"F154": -0.72, "H156": 0.72}, "homo_lumo_gap_eV": {"r²SCAN+rVV10": 9.74, "HSE06-D3(BJ)": 10.74}}, {"state": "the settled product", "bonded_neighbours_Å": {"Mo150": "O151 1.66, O141 1.83, H155 1.72, F153 1.86, F152 1.90", "H155": "Mo150 1.72"}, "bader_charges_e": {"Mo150": 2.7, "H155": -0.31}, "gap_eV": {"r²SCAN+rVV10": 1.12, "HSE06-D3(BJ)": 2.12}, "dipole_e_Å": -0.88}], "vibrations_at_its_top": {"method": "r²SCAN+rVV10, harmonic, with imaginary wavenumbers written as negative", "moving_atoms": "H4FMoO", "zero_point_energy_less_the_reactants_eV": 0.12, "wavenumbers_per_cm": [3620, 3597, 1815, 1703, 1178, 1169, 1052, 934, 920, 671, 565, 472, 410, 380, 327, 234, 201, 189, 150, 114, -677]}, "positions_Å": {"the saddle": "O141 -2.28 8.68 14.33; Mo150 -1.85 8.76 16.08; O151 -3.02 9.62 16.87; F152 -2.38 7.04 16.49; F153 -0.57 10.11 15.93; F154 0.09 7.51 15.59; H155 -0.61 8.27 17.45; H156 -0.11 7.84 16.72", "the surface after the step": "O141 -2.15 8.57 14.36; Mo150 -2.55 9.34 15.99; O151 -3.92 10.27 16.20; F152 -3.06 7.76 16.79; F153 -1.32 10.73 15.63; H155 -1.56 9.35 17.37"}}, {"sort": "transfer of its hydrogen to the fragment's O", "equation": "MoOF₃* + H₂ → MoHF₃(OH)*", "reacting_bonds": {"where_the_path's_search_began": "at the grafted Mo, with the molecule's hydrogen going straight to the O", "bonds_to_form": ["H156–O151", "Mo150–H155"], "bonds_to_break": ["H155–H156"]}, "outcome": "One saddle was found on the path. The product has a lower form, which a learned potential found and DFT relaxed, and the way to it wasn't calculated. The reaction energy is that form's.", "values": [{"quantity": "barrier, from the bound molecule to the highest saddle", "eV": {"r²SCAN+rVV10": 2.24, "HSE06-D3(BJ)": 2.37, "optB88-vdW": 2.23, "rev-vdW-DF2": 2.15}, "agreement": "The slab's 4 methods with dispersion span 0.22 eV, or 10% of r²SCAN+rVV10's value."}, {"quantity": "energy of the highest saddle, from the reactants apart", "eV": {"r²SCAN+rVV10": 2.14, "HSE06-D3(BJ)": 2.25, "optB88-vdW": 2.11, "rev-vdW-DF2": 2.05}, "agreement": "The slab's 4 methods with dispersion agree on the sign, and span 0.20 eV, or 9% of r²SCAN+rVV10's value."}, {"quantity": "reaction energy with all the products on the surface, from the reactants apart", "eV": {"r²SCAN+rVV10": 1.19, "HSE06-D3(BJ)": 1.1, "optB88-vdW": 1.12, "rev-vdW-DF2": 1.1}, "agreement": "The slab's 4 methods with dispersion agree on the sign, and span 0.09 eV, or 8% of r²SCAN+rVV10's value."}], "states": [{"state": "the saddle", "is": "a saddle", "energy_eV": 2.14, "lengths_Å": {"H156–O151": 1.14, "Mo150–H155": 1.87, "H155–H156": 1.22}, "angles_deg": {"H155–H156–O151": 134, "H156–H155–Mo150": 74}, "imaginary_wavenumber_per_cm": 1315, "bonded_neighbours_Å": {"Mo150": "O151 1.79, O141 1.81, F152 1.85, F153 1.87, F154 1.93, H155 1.87, H156 1.93", "O151": "H156 1.14, Mo150 1.79", "H155": "Mo150 1.87", "H156": "O151 1.14, Mo150 1.93"}, "bader_charges_e": {"Mo150": 2.89, "O151": -0.89, "H155": -0.34, "H156": 0.47, "sum over the atoms from the gas": 0.13}, "gap_eV": {"r²SCAN+rVV10": 0.48, "HSE06-D3(BJ)": 1.31}, "dipole_e_Å": -0.59}, {"state": "the settled product", "bonded_neighbours_Å": {"Mo150": "H155 1.70, O141 1.81, O151 1.84, F154 1.84, F153 1.90, F152 1.96", "O151": "H156 0.97, Mo150 1.84", "H155": "Mo150 1.70", "H156": "O151 0.97"}, "bader_charges_e": {"Mo150": 2.83, "O151": -1.06, "H155": -0.23, "H156": 0.65}, "gap_eV": {"r²SCAN+rVV10": 0.91, "HSE06-D3(BJ)": 1.81}, "dipole_e_Å": -0.85}]}], "rates": {"about": "Rates are by transition-state theory, from each named method's energies on r²SCAN+rVV10's structures, with a value for each temperature. The spread is the range of the methods' logarithms. rev-vdW-DF2 and optB88-vdW are close kin, so their agreement shows little. Gases are ideal, with their translation, rigid rotation, symmetry number and spin. Calculated vibrations are r²SCAN+rVV10's harmonic ones, of the whole molecule and of the surface's light atoms that it engages. A small imaginary one counts as real, and any under 50 cm⁻¹ is raised to that. Estimated vibrations come from a rule of ours, which turns a gas's rigid motions into soft vibrations and is fitted to calculated ones, so their prefactors are only typical ones. On 919 calculated states, most of them outside that fit, it misses the free energy's thermal part by 12% on average (about 13-fold in a rate at 280 °C), and by far more with bulky ligands, so it's shifted to match a like calculated state where there is one. Where H₂ meets a precursor's fragment, the estimate for a top or an added product is instead the median of the like calculated ones, which misses those by 7% on average. Every site is taken to cover 0.2 nm², to match the calculated one, to ignore its neighbours and to trap each molecule that strikes it while it's empty. Desorption follows from that by detailed balance. “At once” marks a constant over kT/h, about 10¹³ s⁻¹, where this theory fails and no spread is given. A reaction's rate is how fast an unreacted site is converted for good, if that were its only reaction. A product can fall back until its by-product leaves, or until a further step uses it up, which is assumed to take a second. Only the time that a site spends unreacted is counted, so a rate can exceed that step's. The rate includes the wait for a molecule, so it can't exceed the collisions, and methods that all reach that limit may still differ on the barrier. Tunnelling, other conformers and a weakly bound molecule's free gliding are left out, so the spread isn't the whole error. These are single steps on an ideal face, and not rates of growth.", "celsius": [150, 250, 350, 450], "log10_collisions_with_a_site_per_second": [5.3, 5.2, 5.2, 5.1], "the_whole_molecule": {"vibrations": "calculated", "entropy_of_adsorption_J_per_mol_K_at_250_C_and_1_bar": -83, "desorption": {"log10_rate_constant_per_second": {"r²SCAN+rVV10": ["at once", "at once", "at once", "at once"], "rev-vdW-DF2": ["at once", "at once", "at once", "at once"], "optB88-vdW": ["at once", "at once", "at once", 13.1], "HSE06-D3(BJ)": ["at once", "at once", "at once", 13.2]}}, "log10_share_of_sites_taken_if_it_did_not_react": {"r²SCAN+rVV10": [-8.0, -8.1, -8.1, -8.1], "rev-vdW-DF2": [-8.0, -8.1, -8.1, -8.1], "optB88-vdW": [-7.8, -7.9, -8.0, -8.0], "HSE06-D3(BJ)": [-7.8, -7.9, -8.0, -8.0], "spread": [0.2, 0.2, 0.1, 0.1]}}, "reactions": [{"equation": "MoOF₃* + H₂ → MoHOF₂* + HF", "vibrations": "calculated", "over_its_transition_state_from_the_bound_molecule": {"log10_prefactor_per_second_at_250_C": 10.8, "arrhenius_activation_energy_eV_at_250_C": {"r²SCAN+rVV10": 1.61, "rev-vdW-DF2": 1.5, "optB88-vdW": 1.58, "HSE06-D3(BJ)": 1.58}, "log10_rate_constant_per_second": {"r²SCAN+rVV10": [-8.4, -4.8, -2.3, -0.5], "rev-vdW-DF2": [-7.2, -3.7, -1.4, 0.3], "optB88-vdW": [-8.0, -4.4, -2.0, -0.2], "HSE06-D3(BJ)": [-8.1, -4.4, -2.0, -0.3], "spread": [1.2, 1.1, 0.9, 0.8]}}, "log10_reverse_rate_constant_per_second": {"r²SCAN+rVV10": [5.8, 7.2, 8.2, 8.9], "rev-vdW-DF2": [6.3, 7.6, 8.5, 9.2], "optB88-vdW": [6.4, 7.7, 8.6, 9.3], "HSE06-D3(BJ)": [3.6, 5.4, 6.7, 7.6], "spread": [2.8, 2.3, 1.9, 1.7]}, "desorption_of_its_by_product": {"log10_prefactor_per_second_at_250_C": 16.4, "arrhenius_activation_energy_eV_at_250_C": {"r²SCAN+rVV10": 0.7, "rev-vdW-DF2": 0.57, "optB88-vdW": 0.61, "HSE06-D3(BJ)": 0.53}, "log10_rate_constant_per_second": {"r²SCAN+rVV10": [8.0, 9.6, 10.7, 11.5], "rev-vdW-DF2": [9.6, 10.9, 11.8, 12.4], "optB88-vdW": [9.1, 10.5, 11.4, 12.1], "HSE06-D3(BJ)": [11.3, 12.1, 12.7]}}, "log10_chance_that_a_colliding_molecule_reacts_before_it_leaves": {"r²SCAN+rVV10": [-21.7, -18.1, -15.6, -13.8], "rev-vdW-DF2": [-20.5, -17.0, -14.7, -13.0], "optB88-vdW": [-21.1, -17.5, -15.1, -13.4], "HSE06-D3(BJ)": [-21.1, -17.6, -15.2, -13.4], "spread": [1.2, 1.1, 0.9, 0.8]}, "log10_rate_per_site_per_second_if_it_were_the_only_reaction": {"r²SCAN+rVV10": [-16.5, -12.8, -10.4, -8.6], "rev-vdW-DF2": [-15.2, -11.8, -9.5, -7.9], "optB88-vdW": [-15.8, -12.3, -8.2], "HSE06-D3(BJ)": [-15.9, -12.4, -8.3]}}, {"equation": "MoOF₃* + H₂ → MoHF₃(OH)*", "note": "By r²SCAN+rVV10 at 150 °C its product mostly falls back, so its rate rests on the assumed further step, and would be higher if that is quicker.", "vibrations": "calculated and estimated", "over_its_transition_state_from_the_bound_molecule": {"log10_prefactor_per_second_at_250_C": 10.9, "log10_rate_constant_per_second": {"r²SCAN+rVV10": [-15.4, -10.4, -7.0, -4.5], "rev-vdW-DF2": [-14.3, -9.5, -6.2, -3.9], "optB88-vdW": [-15.3, -10.3, -6.9, -4.4], "HSE06-D3(BJ)": [-16.9, -11.6, -8.0, -5.4], "spread": [2.6, 2.1, 1.8, 1.5]}}, "log10_rate_per_site_per_second_if_it_were_the_only_reaction": {"r²SCAN+rVV10": [-26.5, -23.5, -21.4, -19.9], "rev-vdW-DF2": [-25.4, -22.6, -20.7, -19.3], "optB88-vdW": [-25.7, -22.8, -20.8, -19.4], "HSE06-D3(BJ)": [-25.5, -22.6, -20.7, -19.3], "spread": [1.1, 0.9, 0.7, 0.6]}}]}, "run_times": ["r²SCAN+rVV10 relaxation, with the learned potential PET-MAD choosing the steps, 11 runs (154 to 156 atoms): 103 to 266 s each on 16 vCPUs (AMD EPYC, Intel Xeon).", "r²SCAN+rVV10 single point, with a search for lower electronic states, 17 runs (154 to 156 atoms): 73 to 327 s each on 16 vCPUs (AMD EPYC, Intel Xeon).", "r²SCAN+rVV10 relaxation of a molecule in the DFT code, with the learned potential PET-MAD choosing the steps, 2 runs (2 atoms): 11 to 16 s each on 8 vCPUs (AMD EPYC).", "r²SCAN+rVV10 single point of a molecule in the DFT code, with a search for lower electronic states, 2 runs (2 atoms): 14 to 15 s each on 8 vCPUs (AMD EPYC).", "search for the step's paths with the learned potential PET-MAD and D3(BJ), 2 runs (156 atoms): 1,835 to 2,888 s each on 16 vCPUs (Intel Xeon).", "first guesses at the step's saddles with the learned potential PET-MAD and D3(BJ), 2 runs (156 atoms): 376 to 744 s each on 16 vCPUs (AMD EPYC, Intel Xeon).", "searches for saddles and their ends with a learned potential, and not DFT, 6 runs (156 atoms): 19 to 152 s each on one shared H100.", "turning groups about their bonds, with no energies, 2 runs: 3 to 5 s each on 4 vCPUs (Intel Xeon).", "checks of the proposed structures with the learned potential PET-MAD and D3(BJ), 2 runs (156 atoms): 296 to 337 s each on 8 vCPUs (Intel Xeon).", "r²SCAN+rVV10 search for saddles and their ends in the DFT code, with the learned potential PET-MAD choosing the steps, 2 runs (156 atoms): 1,157 to 2,771 s each on 32 vCPUs (Intel Xeon).", "anneals by molecular dynamics, and relaxations with a learned potential, and not DFT, 2 runs (154 to 156 atoms): 52 to 58 s each on one shared H100.", "rev-vdW-DF2 single point, with a search for lower electronic states, 3 runs (154 to 156 atoms): 63 to 144 s each on 16 vCPUs (AMD EPYC, Intel Xeon).", "optB88-vdW single point, with a search for lower electronic states, 3 runs (154 to 156 atoms): 50 to 118 s each on 16 vCPUs (AMD EPYC, Intel Xeon).", "HSE06-D3(BJ) single point, with a search for lower electronic states, 3 runs (154 to 156 atoms): 588 to 1,144 s each on 16 vCPUs (Intel Xeon).", "rev-vdW-DF2 single point of a molecule in the DFT code, with a search for lower electronic states, 2 runs (2 atoms): 11 to 12 s each on 8 vCPUs (AMD EPYC).", "optB88-vdW single point of a molecule in the DFT code, with a search for lower electronic states, 2 runs (2 atoms): 9 to 12 s each on 8 vCPUs (AMD EPYC).", "HSE06-D3(BJ) single point of a molecule in the DFT code, with a search for lower electronic states, 2 runs (2 atoms): 13 s each on 8 vCPUs (AMD EPYC).", "rev-vdW-DF2 single points on 4 structures in the DFT code, with a search for lower electronic states (156 atoms): 485 s on 16 vCPUs (Intel Xeon).", "optB88-vdW single points on 4 structures in the DFT code, with a search for lower electronic states (156 atoms): 601 s on 16 vCPUs (Intel Xeon).", "HSE06-D3(BJ) single points on 4 structures in the DFT code, with a search for lower electronic states (156 atoms): 2,172 s on 16 vCPUs (Intel Xeon).", "rev-vdW-DF2 single points on 3 structures in the DFT code, with a search for lower electronic states (156 atoms): 385 s on 16 vCPUs (Intel Xeon).", "optB88-vdW single points on 3 structures in the DFT code, with a search for lower electronic states (156 atoms): 204 s on 16 vCPUs (AMD EPYC).", "HSE06-D3(BJ) single points on 3 structures in the DFT code, with a search for lower electronic states (156 atoms): 861 s on 16 vCPUs (AMD EPYC).", "r²SCAN+rVV10 force constants by finite differences in the DFT code, 7 runs (154 to 156 atoms): 132 to 757 s each on 16 vCPUs (AMD EPYC, Intel Xeon).", "r²SCAN+rVV10 force constants by finite differences in the DFT code, 2 runs (2 atoms): 23 to 31 s each on 8 vCPUs (AMD EPYC).", "single points of a molecule or a capped cluster in HSE06-D3(BJ), ωB97M-V, r²SCAN+rVV10, in a triple-zeta basis, in the DFT code, 7 runs (2 to 9 atoms): 3 to 10 s each on 8 vCPUs (AMD EPYC, Intel Xeon).", "CCSD(T) of a molecule or a capped cluster in a triple-zeta basis, with MP2 in a quadruple-zeta one, in the DFT code, 4 runs (7 to 9 atoms): 58 to 377 s each on 16 vCPUs (Intel Xeon).", "CCSD(T) of a molecule or a capped cluster in a triple-zeta basis, with MP2 in a quadruple-zeta one, in the DFT code, 3 runs (2 to 7 atoms): 3 to 31 s each on 8 vCPUs (AMD EPYC, Intel Xeon)."]}